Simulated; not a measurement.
{"formula": "MgSnN2", "space_group": "Pna2_1", "property": "point defect", "of": {"defect": "Sn vacancy"}, "method": {"name": "HSE06 supercell at one k-point, with the atoms held where r²SCAN left them after a search in PBEsol, and corrected for its size", "program": "VASP 6.6.1, with our DFT code for the band gap and the permittivities, and pydefect 0.10.1 for the correction", "known_error": "This sort of defect wasn't checked systematically, but donors' levels deeper than 0.1 eV were 0.3 eV from measured ones on average, and anion vacancies' 0.5 eV."}, "notes": ["Charges from +4 to −4 were calculated, in a supercell of 64 atoms whose images lie 10.6 Å apart. There, at one mean-value k-point, away from Γ, VASP relaxed 70 defect structures with PBEsol, and then, with r²SCAN, the best at each charge that the defect held. A relaxation stops, often at its first step in the second functional, once it is predicted to gain under 4 meV more in the first or 8 meV in the second, and that gain is counted. One that runs out of steps may have up to 50 meV left. The size correction (after Kumagai and Oba) uses a static permittivity of 8.8 to 10.4 by axis.", "VASP then ran HSE06 on seven of the defect's structures and on the perfect cell, with the atoms held. Those are the states that were stable in r²SCAN or might become so, and the hybrid hasn't tested any other charge. The valence-band top is the perfect cell's highest level, moved by r²SCAN's step from its k-point to the true top, and the gap of 2.3 eV is HSE06's by our DFT code. These values leave out spin–orbit coupling, which hardly changes the ground state's gap.", "The remaining notes are on the crystal's structure and ground state.", "The gap in r²SCAN is typically 20 to 30% too narrow, by our tests."], "caution": "Some of these results are doubtful; see the notes after them.", "values": {"host_band_gap_eV": 2.27, "stable_charges": [4, 3, 2, 0], "further_charges_may_be_stable": true, "transition_levels": [{"charges": "+4/+3", "above_valence_band_eV": 0.03, "below_conduction_band_eV": 2.24}, {"charges": "+3/+2", "above_valence_band_eV": 0.42, "below_conduction_band_eV": 1.85}, {"charges": "+2/0", "above_valence_band_eV": 1.43, "below_conduction_band_eV": 0.84}]}, "structure": {"cell": {"a": 5.913, "b": 6.878, "c": 5.477}, "sites": [["Mg", "4a", 0.0831, 0.1246, 0], ["Sn", "4a", 0.0834, 0.6257, 0.0029], ["N", "4a", 0.0788, 0.6221, 0.382], ["N", "4a", 0.0852, 0.1276, 0.3843]], "relaxed_in": "r²SCAN", "starting_structure": "a calculated one from the Materials Project"}, "ground_state": {"method": "r²SCAN", "program": "our DFT code", "energy_above_hull_meV_per_atom": 0, "magnetic_order": "none"}, "notes_on_the_results": {"notes": ["As the Fermi level rises through the gap, the defect's charge goes from +4 to +3, then +2, then 0. (+4/+3) lies 0.03 eV above the valence-band top and 2.24 eV below the conduction-band bottom. (+3/+2) lies 0.42 eV above the valence-band top and 1.85 eV below the conduction-band bottom. (+2/0) lies 1.43 eV above the valence-band top and 0.84 eV below the conduction-band bottom. It takes more than one electron at once (negative U), and there the charge +1 lies 0.18 eV higher. No negative state was found to be stable in the gap (though the crossing (0/−1) lies only 0.49 eV inside the conduction band).", "Counting from the valence-band top, the study from r²SCAN's energies, in the same gap, has (+3/+2) at 0.42 eV; (+2/+1) at 1.33 eV; (+1/0) unsettled at 1.58 eV. That study's energy at a charge of +1 isn't plain r²SCAN's, whose self-interaction tends to spread a carrier. The trapped electron's energy is taken from its orbital, as calculated in the same structure without that carrier. Not all of that study's levels are settled.", "At a charge of 0, one N atom nearby moves 2.5 Å, into the empty site, and then has 2 N at 1.33 Å. At a charge of +2, one N atom nearby moves 2.8 Å, into the empty site, and then has 3 N at 1.37 Å. At a charge of +3, with one unpaired electron and 54% of the atoms' spin on one Sn and one N, one N atom nearby moves 2.7 Å, into the empty site, and then has 3 N at 1.36 to 1.39 Å. At a charge of +4, one N atom nearby moves 2.7 Å, into the empty site, and then has 3 N at 1.36 to 1.39 Å.", "At a charge of 0, HSE06 leaves a force of 1.0 eV/Å, net of any in the perfect cell, on an atom, so that state might gain up to some tenths of an eV by relaxing. With self-interaction taken out, the study in r²SCAN traps an electron 0.94 eV from the conduction-band bottom, at a charge of +1. Methods can differ by half an eV or more on such a carrier, even on one structure.", "At a charge of −2 or above, the vacancy's holes can bond the anions around it in many ways. So further starting structures brought those anions together, or moved one towards the empty site. The most promising new structures, if any, were also relaxed in r²SCAN, and count where it finds them clearly lower. A still lower one isn't ruled out. That near the valence-band top, and at so high a charge, (+4/+3) may not lie in the gap at all, given the error of the correction for the cell's size.", "At a charge of +2, +3 and +4 it has in effect become N on Sn's site beside a vacancy of N. No barrier to that change was calculated, so a plain vacancy may persist, with other levels. Only the nearest neighbours are listed, so longer bonds may be left out.", "The study in r²SCAN has these doubts, which the hybrid hasn't tested. With the Fermi level at the conduction-band bottom, Mg on Sn's site and a distant vacancy of Mg together cost 0.6 eV less, so there this vacancy may turn into such a pair."]}, "run_times": {"this_property": ["Our DFT code, r²SCAN single point (16 atoms, 48 k-points): 25 s on 4 vCPUs (AMD EPYC 7R43).", "Our DFT code, HSE06 single point (16 atoms, 54 k-points): 64 s on 16 vCPUs (Intel Xeon).", "Our DFT code, r²SCAN single point with band energies (16 atoms, 108 k-points, bands at 4 k-points): 27 s on 4 vCPUs (Intel Xeon Platinum 8488C).", "Our DFT code, r²SCAN DFPT Γ-point phonons, permittivity and Born charges with their ground state (16 atoms, 72 k-points, 294-point k-mesh for the density and further k-points of its own for the field's response): 64 s on 16 vCPUs (AMD EPYC).", "pydefect, finite-size charge corrections, 81 runs: 1 to 3 s each on 4 vCPUs, summing to 2.9 min.", "Its runs, timed or not, include those on the perfect crystal, and the semilocal search for the defect's structures."]}}